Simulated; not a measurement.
{"formula": "Tl2S5", "space_group": "P2_12_12_1", "property": "band gap", "method": {"name": "HSE06, without phonons or spin–orbit coupling, but for the values that name the coupling", "program": "dft", "known_error": "In our tests on 150 semiconductors to which it gave 1 to 4 eV, HSE06 missed the measured gap by 0.3 eV on average, and was up to about 1 eV too narrow in ionic ones."}, "notes": ["HSE06's band edges were sought on its k-mesh, at points where the ground state's bands lie at or near their edges, and where its own levels pointed to a narrower gap. So a place that symmetry doesn't fix is usually taken from those bands, and is only rough.", "The change that spin–orbit coupling makes to the gap is from HSE06 made self-consistent with it.", "In our tests on 16 gaps under 4 eV, HSE06 with the coupling was 0.2 eV narrower than measured on average, and it can be 1 eV narrower in an ionic crystal.", "Coordinates of k are in the reciprocal axes of the conventional cell."], "structure": {"cell": {"a": 6.53, "b": 6.656, "c": 16.552}, "sites": [["Tl", "4a", 0.075, 0.2047, 0.3516], ["Tl", "4a", 0.1635, 0.4018, 0.9684], ["S", "4a", 0.0683, 0.7473, 0.327], ["S", "4a", 0.0745, 0.6211, 0.6997], ["S", "4a", 0.082, 0.3687, 0.6247], ["S", "4a", 0.0759, 0.9339, 0.9792], ["S", "4a", 0.2692, 0.8312, 0.6493]], "relaxed_in": "r²SCAN+rVV10", "starting_structure": "a measured one from the Crystallography Open Database"}, "values": {"band_gap_eV": 2.4, "gap_type": "indirect", "valence_top_at": "near k = (0, 0.4, 0)", "conduction_bottom_at": "near k = (0.3, 0, 0)", "least_direct_gap_eV": 2.55, "least_direct_gap_at": "near k = (0.33, 0.33, 0)", "band_gap_with_spin_orbit_eV": 2.29, "least_direct_gap_with_spin_orbit_eV": 2.38}, "measured": ["Measured on Tl2S5 (phase not stated): band gap 1.5 eV."], "ground_state": {"method": "r²SCAN+rVV10", "program": "dft", "energy_above_hull_meV_per_atom": 0, "band_gap_eV": 1.82, "band_gap_with_spin_orbit_eV": 1.73, "magnetic_order": "none"}, "run_times": {"this_property": ["HSE06 single point with band energies (28 atoms, 18 k-points, bands at 10 k-points): 93 s on 32 vCPUs (AMD EPYC).", "HSE06 single point with band energies (28 atoms, 9 k-points, bands at 2 k-points): 48 s on 16 vCPUs (AMD EPYC).", "HSE06+SOC single point with band energies (28 atoms, 9 k-points, bands at 2 k-points): 13 min on 8 vCPUs (AMD EPYC).", "Together these used 2.8 vCPU-hours."]}}